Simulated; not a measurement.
{"formula": "Li2Y2NpS6", "space_group": "C2/m", "property": "magnetic ground state among collinear orders", "method": {"name": "r²SCAN", "program": "dft", "known_error": "On compounds of Ce, Yb and the actinides in our tests, it told rightly whether a magnet has a net moment or is an antiferromagnet in 29 of 41, and gave moments to 30 of 43 that have no magnetic order."}, "notes": ["The moments are spins alone, and a site's is that within a sphere whose radius is about 0.4 of its atom's shortest bond.", "The values with spin–orbit coupling rest on a further run, with no atom moved and the spins started along c. All the others leave it out. A small change in an actinide's spin doesn't show that the coupling matters little.", "A partly filled 5f shell has several states in r²SCAN, and a calculation can end in one that is up to 0.1 eV per atom above the lowest, with another gap and another ranking of the magnetic orders.", "The moments on neptunium are the spins alone, without the orbital moment, which opposes the spin and is usually as large or larger. The real moments on neptunium, and their order, may be quite different, or they may vanish.", "r²SCAN puts the filled 5f levels of neptunium too high and the empty ones too low, so the real gap may be much wider than r²SCAN's.", "With spin–orbit coupling a gap in r²SCAN is usually too narrow, so it needn't be nearer the real one than the gap without."], "caution": "Some of these results are doubtful; see the notes after them.", "values": {"magnetic_order": "antiferromagnetic", "kind_of_order_is_decided_in_this_method": true, "net_moment_μB_per_formula_unit": 0.0, "site_moments_μB": {"Np": [2.92, -2.92]}, "with_spin_orbit": {"sizes_of_spin_moments_μB": {"Np": 2.76}}, "without_it_on_the_same_k_points": {"sizes_of_spin_moments_μB": {"Np": 2.92}}, "list_of_orders": [{"order": "the ground state's order (spins opposed in all of the Np–Np pairs at 6.53 Å and 2/3 at 6.85 Å)", "energy_meV_per_magnetic_atom": -0.9}, {"order": "spins opposed in none of the Np–Np pairs at 6.53 Å and 2/3 at 6.85 Å", "energy_meV_per_magnetic_atom": -0.4}, {"order": "parallel spins", "energy_meV_per_magnetic_atom": 0}, {"order": "spins opposed in all of the Np–Np pairs at 6.53 Å and none at 6.85 Å", "energy_meV_per_magnetic_atom": 0.1}]}, "structure": {"cell": {"a": 6.856, "b": 11.854, "c": 6.528, "beta": 109.96}, "sites": [["Li", "4g", 0, 0.1686, 0], ["Y", "4h", 0, 0.335, 0.5], ["Np", "2c", 0, 0, 0.5], ["S", "4i", 0.2431, 0, 0.2567], ["S", "8j", 0.2399, 0.1679, 0.7428]], "relaxed_in": "r²SCAN", "starting_structure": "a calculated one from the Alexandria database"}, "ground_state": {"method": "r²SCAN", "program": "dft", "energy_above_hull_meV_per_atom": 28}, "notes_on_the_results": {"notes": ["By their coarse meshes of k-points, the list's energies can be several meV off.", "Spins are opposed in all of the Np–Np pairs at 6.53 Å and in 2/3 at 6.85 Å. With its spins parallel, the net moment is 3.00 μB per formula unit, which counts the spin outside the spheres too.", "This is the lowest state found from seven collinear starts. The list's distances and energies, per Np, are from rougher runs with fewer k-points, on the structure relaxed from parallel spins. With the full k-points, and relaxed only where that promised a gain, this state lies 0.5 meV per Np below parallel spins. Relaxing this order promised next to no gain, so its structure is the one to which the parallel start relaxed. The list leaves out the state without moments, which lies at +2261."]}}